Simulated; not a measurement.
{"formula": "TaMoN", "space_group": "P4/nmm", "property": "core-level binding energy in X-ray photoemission", "of": {"line": "Ta 4f7/2"}, "method": {"name": "HSE06 without the valence electrons' spin–orbit coupling, with a core electron lifted to the Fermi level on one atom in a supercell of 48 atoms, and the valence electrons relaxed (ΔSCF)", "program": "dft", "known_error": "In our tests without moments, this calculation in HSE06 put 15 measured lines of elements past Ti too low by 0.4 to 2.8 eV, so only differences between one element's crystals should be set against measurements."}, "notes": ["By the DFT code's own estimate, its PAW data for the atom with the hole could move these energies by up to 0.25 eV.", "The energies are the calculation's own, with no measured line to set their scale. In the supercell, the DFT code's search for a lower state of the electrons was off. Satellites, vibrations and surfaces are left out."], "structure": {"origin_choice": 2, "cell": {"a": 3.077, "c": 7.813}, "sites": [["Ta", "2c", 0.25, 0.25, 0.1663], ["Mo", "2c", 0.25, 0.25, 0.597], ["N", "2c", 0.25, 0.25, 0.8768]], "relaxed_in": "r²SCAN", "starting_structure": "a measured one from the Crystallography Open Database"}, "values": {"binding_energy_from_the_fermi_level_eV": 23.74, "counted_from": "the Fermi level"}, "ground_state": {"method": "r²SCAN", "program": "dft", "energy_above_hull_meV_per_atom": 19, "magnetic_order": "none"}, "notes_on_the_results": {"notes": ["The same calculation in plain r²SCAN gives 24.30 eV. Part of that difference is the core's own, and alike in all of the element's crystals."]}, "run_times": {"this_property": ["HSE06 single point (6 atoms, 288 k-points): 35 s on 16 vCPUs (AMD EPYC).", "HSE06 ΔSCF core-level binding energy from a ground state and a spin-polarised core-hole run (48 atoms, 36 k-points): 18 min on 32 vCPUs (AMD EPYC).", "r²SCAN single point (6 atoms, 288 k-points): 5 s on 4 vCPUs (AMD EPYC).", "r²SCAN ΔSCF core-level binding energy from a ground state and a spin-polarised core-hole run (48 atoms, 36 k-points): 88 s on 16 vCPUs (AMD EPYC).", "Together these used 10 vCPU-hours."]}}